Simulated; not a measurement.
{"subject": "A step of wet etching: the Ge–O bond of Ge(OH)F₂–OGe(OH)₃, attacked in water by H₂O₂, keeping its O–O bond, with 3 further water molecules", "context": "The cluster is a free molecule that stands for one site of GeO₂, with no lattice to hold it. The etchant is met in peroxide baths. Clusters and etchants are crossed systematically, so this needn't be a workable etch, and one step's rate isn't a film's etch rate.", "cluster_smiles": "[OH][Ge]([OH])([OH])[O:2][Ge:1]([OH])([F])[F]", "etchant_smiles": "[OH:3]O", "numbered_atoms": "1 is the centre, 2 leaves it, and 3 or an atom like it attacks. Protons on N, O, S and halogens are free to move, so the names are of the starting forms.", "total_charge": 0, "method": {"search": "A learned potential (OrbMol-v2), with a correction for the solvent that we fitted to DFT, searched at random for the complexes, intermediates and saddles, with protons passing directly or by way of the other molecules. It kept only paths on which the named etchant breaks the named bond, though a water may bind the centre too, and which leave the cluster's other bonds whole. So an attack by another of the molecules, on another bond or on a capping group may be faster. Most of that search ran on a quicker network that we taught to copy the potential, which then refined the lowest. All structures are closed shells, so no path by way of radicals, or of the solid's own electrons and holes, was searched.", "structures_and_vibrations": "B3LYP-D4 in PySCF, in a C-PCM continuum of water with SMD's radii (but at least 2 Å for metals), then converged the lowest candidates, followed each saddle downhill to both its ends by relaxations in short steps, and gave the vibrations, by differences of its forces. Its basis is def2-SVP on H to F, and def2-TZVP on heavier atoms without the main groups' f functions, with diffuse functions on N, chalcogens and halogens. Every structure, vibration and energy here is from DFT or beyond. ", "energies": "Final energies are single points by PySCF, in the def2-TZVPD basis with density fitting, in SMD's continuum of water at 25 °C, with SMD18's radii for Br and I and at least 2 Å for each metal. Elements past Kr have def2's scalar-relativistic core potentials, and there is no other relativity, no spin–orbit coupling and no counterpoise correction. The second continuum is C-PCM, with 1.2 times the van der Waals radii (1.32 Å for H, and at least 2.4 Å for metals) and no surface tensions. The values in a vacuum are on the same structures. There most ions with two or more negative charges don't bind their last electrons, which only the basis holds in. CCSD(T) is a composite estimate of its basis limit in a vacuum, with ωB97M-V's solvation energy added: Hartree–Fock in quadruple zeta, MP2's correlation extrapolated from triple and quadruple zeta (both by PySCF), and Psi4's DLPNO-CCSD(T) less its local MP2 in triple zeta, with its normal cut-offs, but for a tight one on pairs and looser ones on triples. The bases are jun-cc-pV(n+d)Z for H, B to F and Al to Cl, cc-pwCVnZ for the d block, and aug-cc-pwCVnZ less its highest diffuse shell for the heavier p block, with core potentials from Cu on. The d block's outer cores and the heavier p block's d shells are correlated, and other cores are frozen. On 14 small reactions of ours, the local approximation was 0.014 eV (0.6% of their mean size) from canonical CCSD(T) on average, and at most 0.04 eV (3%), and bound every complex a little too weakly.", "charges_and_bond_orders": "Charges, Wiberg's bond orders (both in intrinsic atomic orbitals) and frontier levels are ωB97M-V's in SMD. Atoms are numbered by their lines in that point's own structure, and angles are in degrees.", "free_energies": "A free energy adds to each method's energy the zero-point and thermal terms of a rigid rotor and harmonic oscillator, with Grimme's free-rotor entropy for soft modes, at 1 mol/L. Each state is the lowest arrangement that was found for it, with no symmetry number or entropy of conformers, so values are for one bond. Changes of conformer and of hydrogen bonds, the moves of protons away from an intermediate's centre or within the reactants' and products' complexes, and a metal's uptake of water are all taken to be fast.", "barriers_and_rates": "The barrier is the largest rise in free energy along the path, from the separate reactants, their complex, or any intermediate that is reached before that rise's top. B3LYP-D4, with estimated thermal terms, judges which minima off the path are so reached. But where such a minimum seemed deep enough to raise the barrier, and its way in lay within about 30 kJ/mol of that top, ωB97M-V at 25 °C settles it for all methods. Every method's barrier is along the path that is lowest by ωB97M-V, which needn't be its own lowest. Rates are Eyring's, with no tunnelling or recrossing. The continuum is that of pure water at 25 °C at every temperature, which is a rough stand-in for a hot or concentrated bath, and its own entropy is counted in the energy. Bringing molecules together costs a gas's entropy here, so a barrier from the separate reactants probably grows too fast with temperature, by roughly 15 kJ/mol in 100 K, and these rates give no reliable activation energy. One sort of minimum off the path doesn't count towards the barrier: one with another of the molecules on its centre, if breaking the named bond from there was found to be clearly easier than returning to the path."}, "known_errors": "These calculations missed their check against measurements, in every method. On 31 measured rates of molecules in water, ωB97M-V's barriers are 13 kJ/mol (17%) off on average, which is over a hundredfold in rate. It orders 49 of 53 clearly different pairs of molecules' rates rightly, but its differences are about as far off as the measured ones are large. Against 19 etch rates of Si, Ge and their compounds, each taken as one site's barrier, it's 27 kJ/mol (30%) off, and orders only 16 of 21 clear pairs rightly, so it doesn't predict selectivities. Its 22 activation energies are 30 kJ/mol (51%) too low on average. No molecule tested an oxidation, fluoride's attack on Si, or any bond of Si or Ge but Si–O, and nothing tested HfO₂, ZrO₂, a low-k film or any III–V compound but AlN. In our own tests, three new searches in place of the one, with an earlier and less thorough way of following them up, moved 102 barriers by 4 kJ/mol (6%) on average, 13 of them by over 10, and by at most 26. Converging and vibrating the structures again in a triple-zeta basis on every atom moved 21 smaller cases' barriers by 1.2 kJ/mol (1.4%) on average, and by at most 4. The forces leave out the grid's response. Adding it, on a finer grid, moved 34 structures' free energies by 0.3 kJ/mol on average (0.4% of a typical barrier), and by at most 3.", "separate_reactants": {"about": "The zero of every level is the cluster alone at 1 mol/L, and the etchant together with its waters at 1 mol/L, each in the continuum.", "cluster": {"centre": "Ge6", "centre's_charge": 1.93, "centre's_neighbours": [{"atoms": "Ge6–O5", "group": "O(Ge), which leaves", "length_ang": 1.744, "bond_order": 0.81, "charge": -0.93, "hydrogen_bonds_accepted": 0}, {"atoms": "Ge6–O7", "group": "OH", "length_ang": 1.748, "bond_order": 0.84, "charge": -0.85, "hydrogen_bonds_accepted": 0, "angle_from_the_leaving_atom": 116}, {"atoms": "Ge6–F8", "group": "F", "length_ang": 1.743, "bond_order": 0.66, "charge": -0.56, "hydrogen_bonds_accepted": 0, "angle_from_the_leaving_atom": 109}, {"atoms": "Ge6–F9", "group": "F", "length_ang": 1.743, "bond_order": 0.66, "charge": -0.56, "hydrogen_bonds_accepted": 0, "angle_from_the_leaving_atom": 109}], "highest_filled_eV": -11.834, "lowest_empty_eV": 0.114}, "etchant_with_its_waters": {"molecules": "H₂O₂ + 3 H₂O", "highest_filled_eV": -10.452}}, "mechanism": "associative: the centre takes a new group, and the bond breaks afterwards", "lowest_path_found": [{"point": "the reactants' complex", "molecules": "Ge₂H₄O₅F₂ + H₂O₂ + 3 H₂O", "free_energy_at_25_C_kJ_per_mol": {"ωB97M-V": 13.8, "PBE0-D3(BJ)": 5.7, "r²SCAN-D4": 3.2, "LC-ωPBE-D3(BJ)": 14.7, "ωB97M-V in C-PCM": 16.1}, "energy_without_thermal_terms_by_ωB97M-V_kJ_per_mol": -57.3, "centre": "Ge6", "centre's_charge": 1.92, "centre's_neighbours": [{"atoms": "Ge6–O5", "group": "O(Ge), which leaves", "length_ang": 1.739, "bond_order": 0.81, "charge": -0.93, "hydrogen_bonds_accepted": 0}, {"atoms": "Ge6–O7", "group": "OH", "length_ang": 1.739, "bond_order": 0.85, "charge": -0.85, "hydrogen_bonds_accepted": 1, "angle_from_the_leaving_atom": 120}, {"atoms": "Ge6–F8", "group": "F", "length_ang": 1.748, "bond_order": 0.65, "charge": -0.56, "hydrogen_bonds_accepted": 0, "angle_from_the_leaving_atom": 107}, {"atoms": "Ge6–F9", "group": "F", "length_ang": 1.744, "bond_order": 0.65, "charge": -0.56, "hydrogen_bonds_accepted": 0, "angle_from_the_leaving_atom": 108}]}, {"point": "saddle 1", "what": "Between the two ends of its descents, Ge6–O14 forms.", "unstable_mode_per_cm": "109i", "that_mode_mostly_changes": ["Ge6–O14"], "free_energy_at_25_C_kJ_per_mol": {"ωB97M-V": 21.3, "PBE0-D3(BJ)": 22.5, "r²SCAN-D4": 16.7, "LC-ωPBE-D3(BJ)": 26.5, "ωB97M-V in C-PCM": 19.3}, "energy_without_thermal_terms_by_ωB97M-V_kJ_per_mol": -50.2, "centre": "Ge6", "centre's_charge": 1.9, "centre's_neighbours": [{"atoms": "Ge6–O5", "group": "O(Ge), which leaves", "length_ang": 1.737, "bond_order": 0.81, "charge": -0.93, "hydrogen_bonds_accepted": 0}, {"atoms": "Ge6–O7", "group": "OH", "length_ang": 1.747, "bond_order": 0.84, "charge": -0.85, "hydrogen_bonds_accepted": 0, "angle_from_the_leaving_atom": 119}, {"atoms": "Ge6–F8", "group": "F", "length_ang": 1.755, "bond_order": 0.62, "charge": -0.55, "hydrogen_bonds_accepted": 0, "angle_from_the_leaving_atom": 111}, {"atoms": "Ge6–F9", "group": "F", "length_ang": 1.753, "bond_order": 0.64, "charge": -0.57, "hydrogen_bonds_accepted": 0, "angle_from_the_leaving_atom": 106}, {"atoms": "Ge6–O14", "group": "OH₂", "length_ang": 2.862, "bond_order": 0.07, "charge": -0.79, "hydrogen_bonds_accepted": 1, "angle_from_the_leaving_atom": 81}]}, {"point": "intermediate 1", "what": "an adduct", "molecules": "Ge₂H₆O₆F₂ + H₂O₂ + 2 H₂O", "free_energy_at_25_C_kJ_per_mol": {"ωB97M-V": -1.2, "PBE0-D3(BJ)": -2.4, "r²SCAN-D4": -11.5, "LC-ωPBE-D3(BJ)": 1.5, "ωB97M-V in C-PCM": 8.0}, "energy_without_thermal_terms_by_ωB97M-V_kJ_per_mol": -84.4, "centre": "Ge6", "centre's_charge": 1.84, "centre's_neighbours": [{"atoms": "Ge6–O5", "group": "O(Ge), which leaves", "length_ang": 1.77, "bond_order": 0.74, "charge": -0.94, "hydrogen_bonds_accepted": 0}, {"atoms": "Ge6–O7", "group": "OH", "length_ang": 1.792, "bond_order": 0.73, "charge": -0.83, "hydrogen_bonds_accepted": 1, "angle_from_the_leaving_atom": 123}, {"atoms": "Ge6–F8", "group": "F", "length_ang": 1.772, "bond_order": 0.61, "charge": -0.58, "hydrogen_bonds_accepted": 0, "angle_from_the_leaving_atom": 113}, {"atoms": "Ge6–F9", "group": "F", "length_ang": 1.818, "bond_order": 0.54, "charge": -0.62, "hydrogen_bonds_accepted": 0, "angle_from_the_leaving_atom": 94}, {"atoms": "Ge6–O14", "group": "OH₂", "length_ang": 1.986, "bond_order": 0.42, "charge": -0.69, "hydrogen_bonds_accepted": 0, "angle_from_the_leaving_atom": 95}]}, {"point": "saddle 2", "what": "Between the two ends of its descents, Ge6–O10 forms.", "unstable_mode_per_cm": "66i", "that_mode_mostly_changes": ["Ge6–O10"], "free_energy_at_25_C_kJ_per_mol": {"ωB97M-V": 22.1, "PBE0-D3(BJ)": 28.8, "r²SCAN-D4": 13.2, "LC-ωPBE-D3(BJ)": 30.1, "ωB97M-V in C-PCM": 23.8}, "energy_without_thermal_terms_by_ωB97M-V_kJ_per_mol": -60.1, "centre": "Ge6", "centre's_charge": 1.81, "centre's_neighbours": [{"atoms": "Ge6–O5", "group": "O(Ge), which leaves", "length_ang": 1.791, "bond_order": 0.7, "charge": -0.93, "hydrogen_bonds_accepted": 0}, {"atoms": "Ge6–O7", "group": "OH₂", "length_ang": 1.992, "bond_order": 0.42, "charge": -0.69, "hydrogen_bonds_accepted": 0, "angle_from_the_leaving_atom": 92}, {"atoms": "Ge6–F8", "group": "F", "length_ang": 1.779, "bond_order": 0.58, "charge": -0.59, "hydrogen_bonds_accepted": 0, "angle_from_the_leaving_atom": 106}, {"atoms": "Ge6–F9", "group": "F", "length_ang": 1.818, "bond_order": 0.54, "charge": -0.62, "hydrogen_bonds_accepted": 0, "angle_from_the_leaving_atom": 90}, {"atoms": "Ge6–O10", "group": "OH(O)", "length_ang": 2.651, "bond_order": 0.11, "charge": -0.41, "hydrogen_bonds_accepted": 0, "angle_from_the_leaving_atom": 73}, {"atoms": "Ge6–O14", "group": "OH", "length_ang": 1.809, "bond_order": 0.72, "charge": -0.83, "hydrogen_bonds_accepted": 1, "angle_from_the_leaving_atom": 148}]}, {"point": "intermediate 2", "what": "an adduct", "molecules": "Ge₂H₈O₈F₂ + 2 H₂O", "free_energy_at_25_C_kJ_per_mol": {"ωB97M-V": 11.0, "PBE0-D3(BJ)": 17.1, "r²SCAN-D4": -3.9, "LC-ωPBE-D3(BJ)": 17.8, "ωB97M-V in C-PCM": 9.5}, "energy_without_thermal_terms_by_ωB97M-V_kJ_per_mol": -66.4, "centre": "Ge6", "centre's_charge": 1.77, "centre's_neighbours": [{"atoms": "Ge6–O5", "group": "O(Ge), which leaves", "length_ang": 1.823, "bond_order": 0.64, "charge": -0.95, "hydrogen_bonds_accepted": 0}, {"atoms": "Ge6–O7", "group": "OH", "length_ang": 1.828, "bond_order": 0.66, "charge": -0.86, "hydrogen_bonds_accepted": 1, "angle_from_the_leaving_atom": 101}, {"atoms": "Ge6–F8", "group": "F", "length_ang": 1.837, "bond_order": 0.51, "charge": -0.59, "hydrogen_bonds_accepted": 1, "angle_from_the_leaving_atom": 163}, {"atoms": "Ge6–F9", "group": "F", "length_ang": 1.808, "bond_order": 0.55, "charge": -0.61, "hydrogen_bonds_accepted": 0, "angle_from_the_leaving_atom": 95}, {"atoms": "Ge6–O11", "group": "OH(O)", "length_ang": 2.085, "bond_order": 0.35, "charge": -0.36, "hydrogen_bonds_accepted": 0, "angle_from_the_leaving_atom": 80}, {"atoms": "Ge6–O14", "group": "OH₂", "length_ang": 2.011, "bond_order": 0.4, "charge": -0.68, "hydrogen_bonds_accepted": 0, "angle_from_the_leaving_atom": 90}]}, {"point": "saddle 3", "what": "Between the two ends of its descents, H19 moves from O10 to O12.", "unstable_mode_per_cm": "248i", "that_mode_mostly_changes": ["O12–H19", "O10–H19"], "free_energy_at_25_C_kJ_per_mol": {"ωB97M-V": 19.2, "PBE0-D3(BJ)": 23.0, "r²SCAN-D4": 0.6, "LC-ωPBE-D3(BJ)": 23.7, "ωB97M-V in C-PCM": 14.1}, "energy_without_thermal_terms_by_ωB97M-V_kJ_per_mol": -54.9, "centre": "Ge6", "centre's_charge": 1.77, "centre's_neighbours": [{"atoms": "Ge6–O5", "group": "O(Ge), which leaves", "length_ang": 1.847, "bond_order": 0.61, "charge": -0.96, "hydrogen_bonds_accepted": 0}, {"atoms": "Ge6–O7", "group": "OH", "length_ang": 1.83, "bond_order": 0.65, "charge": -0.86, "hydrogen_bonds_accepted": 1, "angle_from_the_leaving_atom": 94}, {"atoms": "Ge6–F8", "group": "F", "length_ang": 1.818, "bond_order": 0.54, "charge": -0.62, "hydrogen_bonds_accepted": 0, "angle_from_the_leaving_atom": 171}, {"atoms": "Ge6–F9", "group": "F", "length_ang": 1.803, "bond_order": 0.55, "charge": -0.61, "hydrogen_bonds_accepted": 0, "angle_from_the_leaving_atom": 92}, {"atoms": "Ge6–O10", "group": "OH(O)", "length_ang": 2.026, "bond_order": 0.38, "charge": -0.41, "hydrogen_bonds_accepted": 0, "angle_from_the_leaving_atom": 89}, {"atoms": "Ge6–O14", "group": "OH₂", "length_ang": 2.056, "bond_order": 0.37, "charge": -0.66, "hydrogen_bonds_accepted": 0, "angle_from_the_leaving_atom": 88}], "other_changing_bonds": [{"atoms": "O10–H19", "length_ang": 1.156, "bond_order": 0.46}, {"atoms": "O12–H19", "length_ang": 1.255, "bond_order": 0.37}]}, {"point": "intermediate 3", "what": "an adduct", "molecules": "Ge₂H₇O₈F₂⁻ + H₃O⁺ + H₂O", "free_energy_at_25_C_kJ_per_mol": {"ωB97M-V": 15.4, "PBE0-D3(BJ)": 18.1, "r²SCAN-D4": -3.7, "LC-ωPBE-D3(BJ)": 20.3, "ωB97M-V in C-PCM": 16.8}, "energy_without_thermal_terms_by_ωB97M-V_kJ_per_mol": -61.4, "centre": "Ge6", "centre's_charge": 1.76, "centre's_neighbours": [{"atoms": "Ge6–O5", "group": "O(Ge), which leaves", "length_ang": 1.853, "bond_order": 0.58, "charge": -0.93, "hydrogen_bonds_accepted": 1}, {"atoms": "Ge6–O7", "group": "OH", "length_ang": 1.853, "bond_order": 0.6, "charge": -0.82, "hydrogen_bonds_accepted": 1, "angle_from_the_leaving_atom": 95}, {"atoms": "Ge6–F8", "group": "F", "length_ang": 1.815, "bond_order": 0.54, "charge": -0.61, "hydrogen_bonds_accepted": 0, "angle_from_the_leaving_atom": 170}, {"atoms": "Ge6–F9", "group": "F", "length_ang": 1.84, "bond_order": 0.5, "charge": -0.6, "hydrogen_bonds_accepted": 1, "angle_from_the_leaving_atom": 92}, {"atoms": "Ge6–O11", "group": "O(O)", "length_ang": 1.894, "bond_order": 0.57, "charge": -0.54, "hydrogen_bonds_accepted": 0, "angle_from_the_leaving_atom": 90}, {"atoms": "Ge6–O14", "group": "OH₂", "length_ang": 2.12, "bond_order": 0.32, "charge": -0.67, "hydrogen_bonds_accepted": 0, "angle_from_the_leaving_atom": 87}]}, {"point": "saddle 4", "what": "Between the two ends of its descents, H26 moves from O13 to O5.", "unstable_mode_per_cm": "482i", "that_mode_mostly_changes": ["O5–H26", "O13–H26"], "free_energy_at_25_C_kJ_per_mol": {"ωB97M-V": 19.2, "PBE0-D3(BJ)": 23.8, "r²SCAN-D4": -0.8, "LC-ωPBE-D3(BJ)": 24.9, "ωB97M-V in C-PCM": 17.3}, "energy_without_thermal_terms_by_ωB97M-V_kJ_per_mol": -48.8, "centre": "Ge6", "centre's_charge": 1.76, "centre's_neighbours": [{"atoms": "Ge6–O5", "group": "O(Ge), which leaves", "length_ang": 1.952, "bond_order": 0.46, "charge": -0.85, "hydrogen_bonds_accepted": 1}, {"atoms": "Ge6–O7", "group": "OH₂", "length_ang": 2.04, "bond_order": 0.38, "charge": -0.68, "hydrogen_bonds_accepted": 0, "angle_from_the_leaving_atom": 89}, {"atoms": "Ge6–F8", "group": "F", "length_ang": 1.827, "bond_order": 0.53, "charge": -0.63, "hydrogen_bonds_accepted": 0, "angle_from_the_leaving_atom": 176}, {"atoms": "Ge6–F9", "group": "F", "length_ang": 1.834, "bond_order": 0.5, "charge": -0.59, "hydrogen_bonds_accepted": 1, "angle_from_the_leaving_atom": 91}, {"atoms": "Ge6–O10", "group": "O(O)", "length_ang": 1.895, "bond_order": 0.59, "charge": -0.52, "hydrogen_bonds_accepted": 0, "angle_from_the_leaving_atom": 88}, {"atoms": "Ge6–O14", "group": "OH", "length_ang": 1.832, "bond_order": 0.65, "charge": -0.87, "hydrogen_bonds_accepted": 1, "angle_from_the_leaving_atom": 87}], "other_changing_bonds": [{"atoms": "O5–H26", "length_ang": 1.22, "bond_order": 0.4}, {"atoms": "O13–H26", "length_ang": 1.193, "bond_order": 0.43}]}, {"point": "intermediate 4", "what": "an adduct", "molecules": "Ge₂H₈O₈F₂ + 2 H₂O", "free_energy_at_25_C_kJ_per_mol": {"ωB97M-V": 15.5, "PBE0-D3(BJ)": 20.3, "r²SCAN-D4": 0.9, "LC-ωPBE-D3(BJ)": 21.8, "ωB97M-V in C-PCM": 17.2}, "energy_without_thermal_terms_by_ωB97M-V_kJ_per_mol": -61.9, "centre": "Ge6", "centre's_charge": 1.77, "centre's_neighbours": [{"atoms": "Ge6–O5", "group": "OH(Ge), which leaves", "length_ang": 2.089, "bond_order": 0.34, "charge": -0.79, "hydrogen_bonds_accepted": 0}, {"atoms": "Ge6–O7", "group": "OH", "length_ang": 1.831, "bond_order": 0.65, "charge": -0.85, "hydrogen_bonds_accepted": 1, "angle_from_the_leaving_atom": 87}, {"atoms": "Ge6–F8", "group": "F", "length_ang": 1.817, "bond_order": 0.54, "charge": -0.62, "hydrogen_bonds_accepted": 0, "angle_from_the_leaving_atom": 177}, {"atoms": "Ge6–F9", "group": "F", "length_ang": 1.808, "bond_order": 0.54, "charge": -0.62, "hydrogen_bonds_accepted": 0, "angle_from_the_leaving_atom": 89}, {"atoms": "Ge6–O11", "group": "O(O)", "length_ang": 1.888, "bond_order": 0.6, "charge": -0.53, "hydrogen_bonds_accepted": 0, "angle_from_the_leaving_atom": 85}, {"atoms": "Ge6–O14", "group": "OH₂", "length_ang": 1.975, "bond_order": 0.44, "charge": -0.7, "hydrogen_bonds_accepted": 0, "angle_from_the_leaving_atom": 88}]}, {"point": "saddle 5", "what": "Between the two ends of its descents, Ge6–O5 breaks.", "unstable_mode_per_cm": "39i", "that_mode_mostly_changes": ["O5–Ge6"], "free_energy_at_25_C_kJ_per_mol": {"ωB97M-V": 27.6, "PBE0-D3(BJ)": 32.0, "r²SCAN-D4": 11.5, "LC-ωPBE-D3(BJ)": 35.8, "ωB97M-V in C-PCM": 26.1}, "energy_without_thermal_terms_by_ωB97M-V_kJ_per_mol": -50.5, "centre": "Ge6", "centre's_charge": 1.8, "centre's_neighbours": [{"atoms": "Ge6–O5", "group": "OH(Ge), which leaves", "length_ang": 2.719, "bond_order": 0.09, "charge": -0.81, "hydrogen_bonds_accepted": 1}, {"atoms": "Ge6–O7", "group": "OH", "length_ang": 1.79, "bond_order": 0.75, "charge": -0.87, "hydrogen_bonds_accepted": 0, "angle_from_the_leaving_atom": 78}, {"atoms": "Ge6–F8", "group": "F", "length_ang": 1.779, "bond_order": 0.59, "charge": -0.59, "hydrogen_bonds_accepted": 0, "angle_from_the_leaving_atom": 177}, {"atoms": "Ge6–F9", "group": "F", "length_ang": 1.811, "bond_order": 0.55, "charge": -0.61, "hydrogen_bonds_accepted": 0, "angle_from_the_leaving_atom": 84}, {"atoms": "Ge6–O11", "group": "O(O)", "length_ang": 1.861, "bond_order": 0.64, "charge": -0.49, "hydrogen_bonds_accepted": 1, "angle_from_the_leaving_atom": 76}, {"atoms": "Ge6–O14", "group": "OH₂", "length_ang": 1.961, "bond_order": 0.46, "charge": -0.69, "hydrogen_bonds_accepted": 0, "angle_from_the_leaving_atom": 86}]}, {"point": "the products' complex", "molecules": "GeH₄O₄F₂ + GeH₄O₄ + 2 H₂O", "free_energy_at_25_C_kJ_per_mol": {"ωB97M-V": 17.5, "PBE0-D3(BJ)": 15.3, "r²SCAN-D4": 0.2, "LC-ωPBE-D3(BJ)": 21.1, "ωB97M-V in C-PCM": 20.6}, "energy_without_thermal_terms_by_ωB97M-V_kJ_per_mol": -55.7, "centre": "Ge6", "centre's_charge": 1.83, "centre's_neighbours": [{"atoms": "Ge6–O5", "group": "OH(Ge), which leaves", "length_ang": 4.215, "bond_order": 0, "charge": -0.84, "hydrogen_bonds_accepted": 1}, {"atoms": "Ge6–O7", "group": "OH", "length_ang": 1.778, "bond_order": 0.78, "charge": -0.86, "hydrogen_bonds_accepted": 0}, {"atoms": "Ge6–F8", "group": "F", "length_ang": 1.77, "bond_order": 0.61, "charge": -0.58, "hydrogen_bonds_accepted": 0}, {"atoms": "Ge6–F9", "group": "F", "length_ang": 1.817, "bond_order": 0.54, "charge": -0.61, "hydrogen_bonds_accepted": 0}, {"atoms": "Ge6–O11", "group": "O(O)", "length_ang": 1.844, "bond_order": 0.66, "charge": -0.49, "hydrogen_bonds_accepted": 1}, {"atoms": "Ge6–O14", "group": "OH₂", "length_ang": 1.954, "bond_order": 0.46, "charge": -0.7, "hydrogen_bonds_accepted": 0}]}], "barrier": {"at_25_C_kJ_per_mol": {"PBE0-D3(BJ)": 34.4, "r²SCAN-D4": 24.7, "LC-ωPBE-D3(BJ)": 35.8, "ωB97M-V in C-PCM": 26.1}, "range_over_the_methods_kJ_per_mol": 11.1, "that_range_as_percent_of_ωB97M-V's_barrier": 38, "by_ωB97M-V_it_runs": "from intermediate 1 to saddle 5", "its_parts_by_ωB97M-V_kJ_per_mol": {"energy_in_a_vacuum": 59.3, "the_continuum": -25.4, "zero_point_energy": -6.2, "thermal_enthalpy": -0.8, "minus_T_times_entropy": 2.0}, "the_same_rise_by_the_structures'_B3LYP-D4_kJ_per_mol": 37.8}, "rates": [{"celsius": 25, "barrier_by_ωB97M-V_kJ_per_mol": 28.9, "log10_of_the_rate_per_second_with_1_mol_per_L_of_etchant": {"ωB97M-V": 7.7, "PBE0-D3(BJ)": 6.8, "r²SCAN-D4": 8.5, "LC-ωPBE-D3(BJ)": 6.5, "ωB97M-V in C-PCM": 8.2}, "log10_of_the_dilute_rate_constant_from_the_separate_reactants_by_ωB97M-V_L_per_mol_s": 8.0}, {"celsius": 80, "barrier_by_ωB97M-V_kJ_per_mol": 40.9, "log10_of_the_rate_per_second_with_1_mol_per_L_of_etchant": {"ωB97M-V": 6.8, "PBE0-D3(BJ)": 6.2, "r²SCAN-D4": 8.6, "LC-ωPBE-D3(BJ)": 5.6, "ωB97M-V in C-PCM": 7.0}}], "other_minima": [{"point": "intermediate 5", "what": "an adduct", "molecules": "Ge₂H₅O₆F₂⁻ + H₂O₂ + H₃O⁺ + H₂O", "free_energy_at_25_C_kJ_per_mol": {"ωB97M-V": 1.1, "PBE0-D3(BJ)": 0.8, "r²SCAN-D4": -13.4, "LC-ωPBE-D3(BJ)": 3.8, "ωB97M-V in C-PCM": 9.6}, "energy_without_thermal_terms_by_ωB97M-V_kJ_per_mol": -76.9, "centre": "Ge6", "centre's_charge": 1.8, "centre's_neighbours": [{"atoms": "Ge6–O5", "group": "O(Ge), which leaves", "length_ang": 1.796, "bond_order": 0.69, "charge": -0.93, "hydrogen_bonds_accepted": 0}, {"atoms": "Ge6–O7", "group": "OH", "length_ang": 1.785, "bond_order": 0.76, "charge": -0.87, "hydrogen_bonds_accepted": 0, "angle_from_the_leaving_atom": 119}, {"atoms": "Ge6–F8", "group": "F", "length_ang": 1.893, "bond_order": 0.44, "charge": -0.6, "hydrogen_bonds_accepted": 1, "angle_from_the_leaving_atom": 88}, {"atoms": "Ge6–F9", "group": "F", "length_ang": 1.847, "bond_order": 0.48, "charge": -0.62, "hydrogen_bonds_accepted": 1, "angle_from_the_leaving_atom": 92}, {"atoms": "Ge6–O14", "group": "OH", "length_ang": 1.803, "bond_order": 0.71, "charge": -0.84, "hydrogen_bonds_accepted": 1, "angle_from_the_leaving_atom": 118}]}, {"point": "intermediate 6", "what": "an adduct", "molecules": "Ge₂H₅O₇F₂⁻ + H₃O⁺ + 2 H₂O", "free_energy_at_25_C_kJ_per_mol": {"ωB97M-V": 8.4, "PBE0-D3(BJ)": 8.1, "r²SCAN-D4": -9.1, "LC-ωPBE-D3(BJ)": 12.0, "ωB97M-V in C-PCM": 14.2}, "energy_without_thermal_terms_by_ωB97M-V_kJ_per_mol": -66.0, "centre": "Ge6", "centre's_charge": 1.81, "centre's_neighbours": [{"atoms": "Ge6–O5", "group": "O(Ge), which leaves", "length_ang": 1.793, "bond_order": 0.69, "charge": -0.93, "hydrogen_bonds_accepted": 0}, {"atoms": "Ge6–O7", "group": "OH", "length_ang": 1.78, "bond_order": 0.78, "charge": -0.86, "hydrogen_bonds_accepted": 0, "angle_from_the_leaving_atom": 120}, {"atoms": "Ge6–F8", "group": "F", "length_ang": 1.801, "bond_order": 0.56, "charge": -0.57, "hydrogen_bonds_accepted": 1, "angle_from_the_leaving_atom": 122}, {"atoms": "Ge6–F9", "group": "F", "length_ang": 1.819, "bond_order": 0.53, "charge": -0.61, "hydrogen_bonds_accepted": 0, "angle_from_the_leaving_atom": 93}, {"atoms": "Ge6–O10", "group": "O(O)", "length_ang": 1.938, "bond_order": 0.5, "charge": -0.49, "hydrogen_bonds_accepted": 1, "angle_from_the_leaving_atom": 88}]}, {"point": "intermediate 7", "what": "an adduct", "molecules": "Ge₂H₆O₆F₂ + H₂O₂ + 2 H₂O", "free_energy_at_25_C_kJ_per_mol": {"ωB97M-V": 7.5, "PBE0-D3(BJ)": 8.2, "r²SCAN-D4": -2.4, "LC-ωPBE-D3(BJ)": 10.5, "ωB97M-V in C-PCM": 5.9}, "energy_without_thermal_terms_by_ωB97M-V_kJ_per_mol": -68.3, "centre": "Ge6", "centre's_charge": 1.84, "centre's_neighbours": [{"atoms": "Ge6–O5", "group": "OH(Ge), which leaves", "length_ang": 1.963, "bond_order": 0.43, "charge": -0.8, "hydrogen_bonds_accepted": 0}, {"atoms": "Ge6–O7", "group": "OH", "length_ang": 1.789, "bond_order": 0.73, "charge": -0.83, "hydrogen_bonds_accepted": 1, "angle_from_the_leaving_atom": 88}, {"atoms": "Ge6–F8", "group": "F", "length_ang": 1.819, "bond_order": 0.55, "charge": -0.62, "hydrogen_bonds_accepted": 0, "angle_from_the_leaving_atom": 178}, {"atoms": "Ge6–F9", "group": "F", "length_ang": 1.77, "bond_order": 0.61, "charge": -0.58, "hydrogen_bonds_accepted": 0, "angle_from_the_leaving_atom": 88}, {"atoms": "Ge6–O14", "group": "OH", "length_ang": 1.786, "bond_order": 0.74, "charge": -0.85, "hydrogen_bonds_accepted": 0, "angle_from_the_leaving_atom": 84}]}], "ways_into_side_wells": [{"from": "intermediate 1", "to": "intermediate 5", "point": "saddle 6", "what": "Between the two ends of its descents, H23 moves from O14 to O10 and H25 moves from O10 to O12.", "unstable_mode_per_cm": "793i", "that_mode_mostly_changes": ["O12–H25", "O10–H25", "O14–H23", "O10–H23"], "free_energy_at_25_C_kJ_per_mol": {"ωB97M-V": 23.7, "PBE0-D3(BJ)": 14.6, "r²SCAN-D4": -0.5, "LC-ωPBE-D3(BJ)": 20.9, "ωB97M-V in C-PCM": 35.2}, "energy_without_thermal_terms_by_ωB97M-V_kJ_per_mol": -46.6, "centre": "Ge6", "centre's_charge": 1.82, "centre's_neighbours": [{"atoms": "Ge6–O5", "group": "O(Ge), which leaves", "length_ang": 1.794, "bond_order": 0.69, "charge": -0.94, "hydrogen_bonds_accepted": 0}, {"atoms": "Ge6–O7", "group": "OH", "length_ang": 1.81, "bond_order": 0.7, "charge": -0.84, "hydrogen_bonds_accepted": 1, "angle_from_the_leaving_atom": 120}, {"atoms": "Ge6–F8", "group": "F", "length_ang": 1.791, "bond_order": 0.59, "charge": -0.59, "hydrogen_bonds_accepted": 0, "angle_from_the_leaving_atom": 112}, {"atoms": "Ge6–F9", "group": "F", "length_ang": 1.841, "bond_order": 0.52, "charge": -0.63, "hydrogen_bonds_accepted": 0, "angle_from_the_leaving_atom": 91}, {"atoms": "Ge6–O14", "group": "OH", "length_ang": 1.879, "bond_order": 0.57, "charge": -0.8, "hydrogen_bonds_accepted": 1, "angle_from_the_leaving_atom": 98}], "other_changing_bonds": [{"atoms": "O10–H23", "length_ang": 1.121, "bond_order": 0.52}, {"atoms": "O10–H25", "length_ang": 1.191, "bond_order": 0.44}, {"atoms": "O12–H25", "length_ang": 1.228, "bond_order": 0.4}, {"atoms": "O14–H23", "length_ang": 1.318, "bond_order": 0.32}]}, {"from": "the reactants' complex", "to": "intermediate 6", "point": "saddle 7", "what": "Between the two ends of its descents, Ge6–O10 forms and H21 moves from O10 to O12.", "unstable_mode_per_cm": "78i", "that_mode_mostly_changes": ["Ge6–O10"], "free_energy_at_25_C_kJ_per_mol": {"ωB97M-V": 28.8, "PBE0-D3(BJ)": 28.0, "r²SCAN-D4": 22.8, "LC-ωPBE-D3(BJ)": 33.3, "ωB97M-V in C-PCM": 28.8}, "energy_without_thermal_terms_by_ωB97M-V_kJ_per_mol": -40.0, "centre": "Ge6", "centre's_charge": 1.91, "centre's_neighbours": [{"atoms": "Ge6–O5", "group": "O(Ge), which leaves", "length_ang": 1.74, "bond_order": 0.8, "charge": -0.91, "hydrogen_bonds_accepted": 1}, {"atoms": "Ge6–O7", "group": "OH", "length_ang": 1.743, "bond_order": 0.85, "charge": -0.84, "hydrogen_bonds_accepted": 0, "angle_from_the_leaving_atom": 116}, {"atoms": "Ge6–F8", "group": "F", "length_ang": 1.754, "bond_order": 0.63, "charge": -0.55, "hydrogen_bonds_accepted": 1, "angle_from_the_leaving_atom": 111}, {"atoms": "Ge6–F9", "group": "F", "length_ang": 1.743, "bond_order": 0.66, "charge": -0.55, "hydrogen_bonds_accepted": 0, "angle_from_the_leaving_atom": 110}, {"atoms": "Ge6–O10", "group": "OH(O)", "length_ang": 3.024, "bond_order": 0.04, "charge": -0.44, "hydrogen_bonds_accepted": 1, "angle_from_the_leaving_atom": 71}]}, {"from": "intermediate 3", "to": "intermediate 6", "point": "saddle 8", "what": "Between the two ends of its descents, Ge6–O14 breaks.", "unstable_mode_per_cm": "72i", "that_mode_mostly_changes": ["Ge6–O14"], "free_energy_at_25_C_kJ_per_mol": {"ωB97M-V": 34.3, "PBE0-D3(BJ)": 34.1, "r²SCAN-D4": 17.0, "LC-ωPBE-D3(BJ)": 37.2, "ωB97M-V in C-PCM": 39.5}, "energy_without_thermal_terms_by_ωB97M-V_kJ_per_mol": -35.5, "centre": "Ge6", "centre's_charge": 1.79, "centre's_neighbours": [{"atoms": "Ge6–O5", "group": "O(Ge), which leaves", "length_ang": 1.841, "bond_order": 0.61, "charge": -0.92, "hydrogen_bonds_accepted": 2}, {"atoms": "Ge6–O7", "group": "OH", "length_ang": 1.804, "bond_order": 0.68, "charge": -0.82, "hydrogen_bonds_accepted": 1, "angle_from_the_leaving_atom": 100}, {"atoms": "Ge6–F8", "group": "F", "length_ang": 1.808, "bond_order": 0.56, "charge": -0.6, "hydrogen_bonds_accepted": 0, "angle_from_the_leaving_atom": 160}, {"atoms": "Ge6–F9", "group": "F", "length_ang": 1.815, "bond_order": 0.54, "charge": -0.59, "hydrogen_bonds_accepted": 1, "angle_from_the_leaving_atom": 90}, {"atoms": "Ge6–O11", "group": "O(O)", "length_ang": 1.862, "bond_order": 0.64, "charge": -0.52, "hydrogen_bonds_accepted": 0, "angle_from_the_leaving_atom": 89}, {"atoms": "Ge6–O14", "group": "OH₂", "length_ang": 3.065, "bond_order": 0.05, "charge": -0.8, "hydrogen_bonds_accepted": 0, "angle_from_the_leaving_atom": 69}]}, {"from": "intermediate 5", "to": "intermediate 7", "point": "saddle 9", "what": "Between the two ends of its descents, H26 moves from O12 to O5.", "unstable_mode_per_cm": "466i", "that_mode_mostly_changes": ["O5–H26", "O12–H26"], "free_energy_at_25_C_kJ_per_mol": {"ωB97M-V": 8.4, "PBE0-D3(BJ)": 6.0, "r²SCAN-D4": -6.9, "LC-ωPBE-D3(BJ)": 9.1, "ωB97M-V in C-PCM": 9.8}, "energy_without_thermal_terms_by_ωB97M-V_kJ_per_mol": -61.9, "centre": "Ge6", "centre's_charge": 1.83, "centre's_neighbours": [{"atoms": "Ge6–O5", "group": "O(Ge), which leaves", "length_ang": 1.917, "bond_order": 0.49, "charge": -0.86, "hydrogen_bonds_accepted": 1}, {"atoms": "Ge6–O7", "group": "OH", "length_ang": 1.797, "bond_order": 0.72, "charge": -0.83, "hydrogen_bonds_accepted": 1, "angle_from_the_leaving_atom": 89}, {"atoms": "Ge6–F8", "group": "F", "length_ang": 1.833, "bond_order": 0.53, "charge": -0.63, "hydrogen_bonds_accepted": 0, "angle_from_the_leaving_atom": 178}, {"atoms": "Ge6–F9", "group": "F", "length_ang": 1.777, "bond_order": 0.6, "charge": -0.59, "hydrogen_bonds_accepted": 0, "angle_from_the_leaving_atom": 89}, {"atoms": "Ge6–O14", "group": "OH", "length_ang": 1.793, "bond_order": 0.73, "charge": -0.85, "hydrogen_bonds_accepted": 0, "angle_from_the_leaving_atom": 87}], "other_changing_bonds": [{"atoms": "O5–H26", "length_ang": 1.23, "bond_order": 0.39}, {"atoms": "O12–H26", "length_ang": 1.184, "bond_order": 0.44}]}], "net_reaction": {"about": "That bond's reaction with the neutral reagent, between separate molecules in the continuum with no explicit water, each at 1 mol/L but for water, which is pure. Against eight measured equilibria, ωB97M-V's net reactions are 28 kJ/mol (109%) too favourable for the four in which HF replaces a borate's OH, and 6 (47%) off on average for the rest.", "smiles": "OO + [OH][Ge]([OH])([OH])[O][Ge]([OH])([F])[F] >> O[O][Ge]([OH])([F])[F] + [OH][Ge]([OH])([OH])[OH]", "free_energy_at_25_C_kJ_per_mol": {"ωB97M-V": 24.8, "PBE0-D3(BJ)": 25.5, "r²SCAN-D4": 20.9, "LC-ωPBE-D3(BJ)": 27.6, "CCSD(T)": 24.6, "ωB97M-V in C-PCM": 27.5}, "energy_without_thermal_terms_by_ωB97M-V_kJ_per_mol": 31.2}, "other_saddles_or_held_points": {"about": "These are the structures' own B3LYP-D4 energies, with no thermal terms, above the reactants' complex. None is on the paths above.", "list": [{"between": ["intermediate 7", "an adduct"], "is_a_saddle": true, "energy_kJ_per_mol": 23.9, "changing_bonds_ang": ["Ge–O 2.76"]}, {"between": ["intermediate 4", "an adduct"], "is_a_saddle": true, "energy_kJ_per_mol": 25.7, "changing_bonds_ang": ["O–H 1.17", "O–H 1.24"]}, {"between": ["the products' complex", "an adduct"], "is_a_saddle": true, "energy_kJ_per_mol": 40.3, "changing_bonds_ang": ["O–Ge 3.25"]}, {"between": ["the products' complex", "an adduct"], "is_a_saddle": true, "energy_kJ_per_mol": 40.8, "changing_bonds_ang": ["O–Ge 2.89"]}]}, "starts_in_the_search": 9876, "doubts": ["Some of these results are doubtful; see the notes after them."], "series": ["Ge–OGe(OH)₃, with OH or F on the centre, in which what changes is the number of F groups on the centre", "M(OH)F₂–OM(OH)₃, in which what changes is the element M", "Ge(OH)F₂–OGe(OH)₃ with each etchant"], "structures_ang": {"the separate cluster": ["O 1.131 0.783 0.868", "Ge -0.602 0.961 0.509", "O -1.094 2.506 -0.176", "O -1.677 0.795 1.894", "O -0.863 -0.346 -0.683", "Ge 0.219 -1.614 -1.197", "O 1.834 -1.576 -0.527", "F -0.522 -3.158 -0.874", "F 0.297 -1.611 -2.938", "H 1.449 1.321 1.614", "H -0.600 2.736 -0.981", "H -1.491 0.001 2.423", "H 1.917 -0.797 0.069"], "the reactants' complex": ["O -0.434 1.593 1.800", "Ge 0.565 1.913 0.394", "O -0.015 1.179 -1.113", "O 0.666 3.676 0.329", "O 2.240 1.306 0.565", "Ge 2.934 -0.270 0.810", "O 1.891 -1.656 0.937", "F 4.157 -0.484 -0.421", "F 3.864 -0.223 2.285", "O 0.681 -1.178 -2.199", "O 0.438 -2.160 -1.175", "O -2.700 0.847 -1.212", "O -0.696 -1.049 2.098", "O -2.018 -1.652 -0.293", "H -0.566 0.610 1.945", "H -1.006 1.139 -1.167", "H 1.109 3.999 -0.473", "H 1.362 -1.845 0.095", "H 0.511 -0.309 -1.740", "H -2.725 -2.307 -0.398", "H -3.131 0.940 -2.077", "H -3.220 1.398 -0.605", "H 0.214 -1.324 1.872", "H -1.227 -1.318 1.315", "H -2.370 -0.801 -0.650", "H -0.524 -2.025 -0.922"], "saddle 1": ["O 0.909 2.688 -0.702", "Ge -0.426 1.684 -0.159", "O -1.805 2.669 0.351", "O -0.977 0.661 -1.491", "O 0.199 0.708 1.204", "Ge -0.496 -0.356 2.388", "O 0.381 -1.788 2.871", "F -2.194 -0.658 2.063", "F -0.598 0.567 3.875", "O 1.738 -1.162 -1.475", "O 1.083 -0.666 -2.657", "O 3.116 1.072 -0.745", "O -2.643 -1.302 -0.704", "O -0.170 -2.239 0.257", "H 1.751 2.168 -0.748", "H -1.615 3.197 1.145", "H -1.643 -0.026 -1.217", "H 0.407 -2.356 2.069", "H -1.036 -2.081 -0.169", "H 0.293 -0.191 -2.282", "H 3.534 1.023 0.130", "H 3.834 1.301 -1.358", "H 0.492 -1.827 -0.343", "H -3.361 -1.611 -1.279", "H 2.279 -0.383 -1.176", "H -3.052 -1.091 0.152"], "intermediate 1": ["O 0.950 2.393 -0.610", "Ge -0.652 1.797 -0.188", "O -1.745 3.180 -0.014", "O -1.298 0.825 -1.528", "O -0.677 0.902 1.340", "Ge 0.047 -0.579 1.984", "O 1.769 -1.009 1.735", "F -1.137 -1.666 2.730", "F 0.378 0.158 3.612", "O 1.219 -1.320 -1.786", "O 0.572 -0.603 -2.853", "O 2.753 0.362 -0.437", "O -2.792 -1.246 -0.519", "O -0.309 -1.656 0.353", "H 1.648 1.690 -0.553", "H -1.454 3.803 0.673", "H -1.943 0.142 -1.218", "H 2.284 -0.756 2.520", "H -1.259 -1.593 0.050", "H -0.127 -0.074 -2.377", "H 3.715 0.472 -0.483", "H 2.555 -0.108 0.410", "H 0.265 -1.497 -0.458", "H -3.214 -1.890 -1.111", "H 1.902 -0.679 -1.441", "H -3.450 -1.048 0.167"], "saddle 2": ["O -1.102 0.175 -2.705", "Ge -1.128 1.285 -1.332", "O -2.540 2.343 -1.500", "O 0.387 2.236 -1.218", "O -1.352 0.560 0.248", "Ge -1.058 -1.043 0.993", "O 0.794 -1.133 0.266", "F -1.563 -2.237 -0.226", "F -2.672 -0.964 1.827", "O -0.006 0.764 2.622", "O 0.732 0.073 3.650", "O 1.895 1.204 0.761", "O 0.926 -1.645 -2.333", "O -0.376 -2.004 2.365", "H -0.368 -0.484 -2.639", "H -2.522 2.868 -2.317", "H 0.743 2.492 -2.085", "H 0.853 -1.339 -0.714", "H 0.720 1.097 2.032", "H 0.535 -0.862 3.387", "H 1.518 1.715 0.004", "H 2.834 1.432 0.837", "H 1.780 -1.439 -2.748", "H 1.336 -0.303 0.427", "H -1.100 -2.227 2.973", "H 0.733 -2.565 -2.576"], "intermediate 2": ["O -0.525 -1.241 -3.548", "Ge -0.949 -0.893 -1.859", "O -2.106 0.472 -1.798", "O -1.642 -2.388 -1.215", "O 0.418 -0.330 -0.913", "Ge 1.169 -1.040 0.589", "O 0.232 -2.602 0.739", "F 2.053 -1.222 2.189", "F 2.617 -1.703 -0.266", "O 2.983 1.137 1.666", "O 2.116 0.817 0.564", "O 0.645 2.849 0.459", "O -1.778 1.628 0.607", "O -0.224 -0.137 1.724", "H -0.324 -0.438 -4.055", "H -2.939 0.305 -2.269", "H -1.078 -2.658 -0.444", "H 0.816 -3.370 0.634", "H -0.742 -0.767 2.253", "H -2.079 1.282 -0.270", "H -0.296 2.544 0.468", "H 0.766 3.309 -0.386", "H -2.565 1.928 1.087", "H -0.875 0.503 1.284", "H 2.831 0.361 2.253", "H 1.476 1.651 0.508"], "saddle 3": ["O -0.031 1.909 0.969", "Ge -0.973 0.537 1.603", "O -2.294 0.035 0.498", "O -1.648 1.113 3.137", "O 0.046 -0.875 1.799", "Ge 1.377 -1.376 0.621", "O 2.136 0.289 0.578", "F 2.508 -2.050 -0.633", "F 2.323 -2.163 1.939", "O 0.189 -0.814 -0.920", "O -0.995 -1.563 -1.212", "O 0.489 0.796 -2.686", "O -0.767 2.778 -1.531", "O 0.377 -3.158 0.389", "H 0.866 1.550 0.743", "H -2.866 0.765 0.207", "H -2.360 0.541 3.470", "H 2.818 0.355 -0.108", "H 0.376 -0.066 -1.781", "H -1.670 -1.049 -0.686", "H 0.050 1.628 -2.314", "H 1.429 1.008 -2.813", "H -0.436 3.676 -1.685", "H -0.021 -3.468 1.222", "H -0.379 -2.965 -0.218", "H -0.544 2.569 -0.591"], "intermediate 3": ["O 0.702 2.454 -2.527", "Ge 0.008 0.938 -1.925", "O -1.559 0.610 -2.690", "O 1.231 -0.299 -2.339", "O -0.121 0.915 -0.181", "Ge -1.340 0.098 0.951", "O -1.076 -1.608 0.278", "F -2.509 -0.450 2.228", "F -2.737 0.437 -0.199", "O 1.259 0.583 1.955", "O -0.051 0.081 2.338", "O 1.169 -2.268 -0.601", "O 2.729 -1.613 1.314", "O -1.834 2.043 1.637", "H 0.063 3.186 -2.513", "H -2.225 0.484 -1.981", "H 1.350 -0.444 -3.293", "H -1.543 -2.283 0.795", "H -1.623 2.732 0.983", "H 1.301 -1.587 -1.328", "H 1.839 -2.050 0.153", "H 0.220 -2.042 -0.210", "H 2.730 -2.264 2.034", "H -1.317 2.269 2.431", "H 1.096 0.902 1.029", "H 2.237 -0.825 1.663"], "saddle 4": ["O -2.842 -1.783 -0.114", "Ge -1.955 -0.553 -1.014", "O -3.162 0.668 -1.418", "O -1.088 -1.185 -2.449", "O -0.604 0.146 -0.086", "Ge 0.911 -0.895 0.568", "O 1.349 -1.399 -1.360", "F 2.349 -1.907 1.063", "F 0.607 -0.310 2.280", "O 1.988 0.655 0.393", "O 2.744 0.721 -0.835", "O 0.240 2.310 2.859", "O -0.677 2.500 0.436", "O -0.238 -2.319 0.665", "H -2.154 -2.303 0.359", "H -2.836 1.325 -2.056", "H -1.557 -1.896 -2.918", "H 1.955 -0.688 -1.675", "H -0.296 2.551 1.376", "H 3.639 0.457 -0.551", "H 1.085 2.757 3.024", "H 0.463 1.357 2.771", "H -0.068 2.989 -0.142", "H 0.535 -1.385 -1.935", "H 0.244 -3.158 0.612", "H -0.631 1.343 0.148"], "intermediate 4": ["O -0.103 -0.023 -3.498", "Ge -0.763 -0.376 -1.901", "O -2.024 0.787 -1.419", "O -1.239 -2.063 -1.912", "O 0.462 -0.162 -0.598", "Ge 0.945 -1.385 1.025", "O -0.578 -2.329 0.648", "F 1.378 -2.366 2.492", "F 1.923 -2.409 -0.099", "O 2.250 0.971 1.859", "O 2.475 -0.292 1.195", "O 1.741 2.143 -0.557", "O -2.253 0.880 1.315", "O -0.058 -0.130 2.173", "H -0.068 0.928 -3.694", "H -2.809 0.778 -1.993", "H -1.104 -2.389 -0.980", "H -1.301 -2.117 1.258", "H 0.575 0.610 2.344", "H -2.274 0.856 0.329", "H 1.192 2.938 -0.654", "H 2.468 2.245 -1.192", "H -3.003 0.336 1.603", "H -0.927 0.269 1.797", "H 2.150 1.584 1.088", "H 0.950 0.717 -0.631"], "saddle 5": ["O 0.811 0.111 -3.441", "Ge 1.043 -0.057 -1.695", "O 2.624 -0.835 -1.583", "O 1.098 1.475 -0.806", "O -0.271 -1.019 -0.941", "Ge 0.235 -1.755 1.627", "O -1.364 -2.498 1.320", "F 0.617 -2.164 3.316", "F 1.161 -3.101 0.846", "O 1.670 0.643 1.675", "O 1.705 -0.707 1.172", "O -1.188 2.930 -0.661", "O -2.257 0.532 0.225", "O -0.757 -0.147 2.151", "H -0.047 0.503 -3.674", "H 2.814 -1.013 -0.642", "H 0.252 1.997 -0.812", "H -1.254 -3.346 0.862", "H -0.081 0.564 2.244", "H -1.999 1.443 -0.047", "H -1.104 3.680 -0.050", "H -1.533 3.309 -1.485", "H -1.760 -0.044 -0.396", "H -1.421 0.175 1.413", "H 1.500 1.144 0.829", "H -0.493 -1.820 -1.445"], "the products' complex": ["O 1.301 0.229 -3.643", "Ge 0.843 -0.060 -1.957", "O 2.044 -1.225 -1.399", "O 0.973 1.358 -0.898", "O -0.854 -0.598 -1.834", "Ge 0.428 -1.747 2.013", "O -0.942 -2.427 1.106", "F 0.425 -1.964 3.770", "F 1.490 -3.199 1.759", "O 1.764 0.659 1.570", "O 1.864 -0.768 1.399", "O -1.242 2.883 -0.492", "O -2.179 0.417 0.347", "O -0.645 -0.132 2.251", "H 0.605 0.682 -4.147", "H 2.119 -1.183 -0.420", "H 0.155 1.917 -0.826", "H -0.716 -3.308 0.766", "H -0.017 0.622 2.293", "H -1.993 1.358 0.127", "H -1.094 3.603 0.142", "H -1.665 3.301 -1.260", "H -1.811 -0.070 -0.427", "H -1.301 0.086 1.448", "H 1.496 0.968 0.656", "H -1.049 -1.404 -2.341"], "intermediate 5": ["O 1.793 0.121 1.793", "Ge 1.200 -1.325 0.923", "O -0.187 -1.941 1.861", "O 2.469 -2.534 0.675", "O 0.769 -0.695 -0.654", "Ge -0.722 -0.976 -1.616", "O -0.606 -1.890 -3.145", "F -0.364 0.644 -2.528", "F -1.102 -2.541 -0.711", "O 0.231 2.675 -0.985", "O 1.660 2.757 -1.124", "O -1.966 0.309 1.663", "O -0.078 1.961 1.512", "O -2.273 -0.282 -1.012", "H 2.133 -0.062 2.686", "H -0.726 -2.509 1.277", "H 2.717 -2.998 1.493", "H -0.404 -1.290 -3.881", "H -0.007 1.913 -1.584", "H 1.766 3.540 -1.694", "H -2.188 0.110 0.719", "H -1.477 -0.491 1.951", "H -0.912 1.314 1.578", "H 0.712 1.364 1.694", "H -2.442 0.575 -1.436", "H 0.006 2.251 0.544"], "intermediate 6": ["O 0.853 -2.405 0.371", "Ge -0.448 -1.561 1.217", "O -1.621 -2.764 1.782", "O 0.099 -0.690 2.676", "O -1.144 -0.234 0.295", "Ge -1.523 -0.060 -1.449", "O -3.185 0.335 -1.951", "F -0.244 -0.177 -2.712", "F -1.820 -1.842 -1.663", "O -0.903 1.773 -1.329", "O -1.602 2.459 -0.264", "O 1.514 1.747 -0.459", "O 1.253 1.722 2.066", "O 2.105 -0.644 -1.344", "H 1.365 -1.804 -0.224", "H -1.865 -3.398 1.087", "H 0.561 -1.258 3.314", "H -3.320 1.296 -1.989", "H 1.472 -0.638 -2.090", "H -1.352 1.939 0.527", "H 0.562 1.808 -0.845", "H 1.430 1.730 0.575", "H 0.884 0.849 2.350", "H 2.096 1.819 2.536", "H 1.859 0.844 -0.755", "H 2.975 -0.847 -1.723"], "intermediate 7": ["O -2.105 1.050 -1.439", "Ge -0.488 1.471 -0.918", "O -0.438 3.231 -0.873", "O 0.709 0.728 -2.011", "O -0.214 0.783 0.741", "Ge 1.535 0.601 1.613", "O 1.347 -1.172 1.465", "F 3.160 0.507 2.424", "F 0.809 1.314 3.062", "O 1.384 -2.389 -0.989", "O 0.289 -1.965 -1.820", "O -2.042 -0.706 1.596", "O -2.282 -1.636 -0.924", "O 2.094 1.681 0.305", "H -2.279 0.079 -1.336", "H 0.432 3.561 -0.592", "H 1.603 0.891 -1.651", "H 2.075 -1.632 1.915", "H 1.237 -1.923 -0.125", "H 0.502 -1.016 -2.017", "H -2.277 -1.160 0.748", "H -2.832 -0.203 1.853", "H -1.373 -1.908 -1.201", "H -2.896 -2.268 -1.327", "H 3.041 1.888 0.371", "H -0.991 0.192 1.130"], "saddle 6": ["O 1.004 2.280 -0.513", "Ge -0.643 1.724 -0.097", "O -1.763 3.083 0.093", "O -1.259 0.758 -1.450", "O -0.514 0.858 1.421", "Ge 0.219 -0.696 1.938", "O 1.981 -1.012 1.674", "F -0.958 -1.742 2.791", "F 0.620 0.022 3.585", "O 1.260 -1.429 -1.613", "O 0.484 -0.873 -2.687", "O 2.721 0.208 -0.617", "O -2.743 -1.292 -0.482", "O -0.130 -1.677 0.374", "H 1.026 2.894 -1.267", "H -1.508 3.681 0.816", "H -1.902 0.066 -1.144", "H 2.482 -0.722 2.454", "H -1.082 -1.649 0.126", "H -0.123 -0.219 -2.234", "H 2.617 -0.161 0.303", "H 2.187 1.048 -0.608", "H 0.590 -1.562 -0.724", "H -3.166 -1.909 -1.100", "H 2.015 -0.594 -1.223", "H -3.417 -1.090 0.187"], "saddle 7": ["O 0.975 -2.286 0.479", "Ge -0.457 -1.561 1.190", "O -1.524 -2.825 1.808", "O -0.176 -0.418 2.518", "O -1.295 -0.484 0.032", "Ge -1.760 -0.567 -1.642", "O -2.929 0.616 -2.165", "F -0.346 -0.560 -2.679", "F -2.467 -2.124 -1.984", "O -1.020 2.284 -0.959", "O -1.427 2.294 0.424", "O 1.558 1.959 -0.581", "O 1.549 1.747 2.155", "O 2.125 -0.671 -1.360", "H 1.439 -1.692 -0.172", "H -1.540 -3.615 1.241", "H 0.056 -0.861 3.352", "H -2.574 1.502 -1.940", "H 1.508 -0.759 -2.109", "H -1.473 1.334 0.624", "H -0.016 2.173 -0.889", "H 1.603 1.912 0.406", "H 0.964 0.972 2.309", "H 2.407 1.490 2.526", "H 1.820 1.060 -0.878", "H 2.998 -0.919 -1.704"], "saddle 8": ["O 0.241 2.530 -2.387", "Ge -0.213 0.899 -1.873", "O -1.784 0.575 -2.619", "O 1.033 -0.285 -2.376", "O -0.271 0.747 -0.126", "Ge -1.362 -0.239 0.981", "O -1.060 -1.891 0.319", "F -2.517 -0.647 2.311", "F -2.804 0.298 0.019", "O 1.093 0.648 2.020", "O -0.203 0.118 2.394", "O 1.264 -2.271 -0.687", "O 2.704 -1.420 1.215", "O -1.689 2.768 1.471", "H 1.181 2.727 -2.238", "H -2.443 0.401 -1.919", "H 1.133 -0.388 -3.338", "H -1.496 -2.597 0.822", "H -1.056 2.600 0.753", "H 1.267 -1.561 -1.404", "H 1.898 -1.951 0.074", "H 0.325 -2.218 -0.286", "H 2.818 -2.084 1.914", "H -1.130 2.952 2.241", "H 0.921 0.991 1.107", "H 2.151 -0.701 1.612"], "saddle 9": ["O -2.088 1.075 -1.457", "Ge -0.471 1.476 -0.897", "O -0.424 3.242 -0.894", "O 0.713 0.736 -2.017", "O -0.226 0.789 0.740", "Ge 1.483 0.607 1.589", "O 1.330 -1.177 1.448", "F 3.112 0.494 2.420", "F 0.783 1.310 3.063", "O 1.363 -2.388 -0.994", "O 0.272 -1.946 -1.821", "O -1.978 -0.673 1.523", "O -2.264 -1.649 -0.870", "O 2.115 1.689 0.306", "H -2.281 0.115 -1.344", "H 0.428 3.577 -0.567", "H 1.610 0.893 -1.665", "H 2.073 -1.617 1.893", "H 1.225 -1.922 -0.127", "H 0.494 -0.996 -2.011", "H -2.213 -1.155 0.667", "H -2.764 -0.162 1.784", "H -1.358 -1.908 -1.174", "H -2.874 -2.340 -1.172", "H 3.067 1.858 0.399", "H -1.127 0.075 1.177"]}, "notes_on_the_results": {"doubts": ["A side branch leads to intermediate 5, with another of the molecules bound to the centre. By our calculation of a like case, in which that molecule is the etchant, breaking the named bond from there, or one like it, is easier than returning to the path. That rival reaction may well be the main one, and the barrier leaves its branch out."]}, "run_times": ["search by a learned potential (OrbMol-v2) plus a model of solvation (26 atoms): 1,043 s on 32 vCPUs (AMD EPYC).", "convergence of saddles, with the descents to their ends, by B3LYP-D4 in C-PCM water, in PySCF, 13 runs (26 atoms): 361 to 967 s each on 16 vCPUs (AMD EPYC, Intel Xeon).", "relaxation of the lowest candidates by B3LYP-D4 in C-PCM water, in PySCF, 10 runs (26 atoms): 51 to 614 s each on 16 vCPUs (AMD EPYC, Intel Xeon).", "vibrations by B3LYP-D4 in C-PCM water, in PySCF, 18 runs (26 atoms): 549 to 1,219 s each on 32 vCPUs (AMD EPYC, Intel Xeon).", "def2-TZVPD single points in PySCF, in four functionals in SMD water, and in ωB97M-V also in C-PCM and a vacuum, 22 runs (26 atoms): 625 to 1,026 s each on 8 vCPUs (AMD EPYC).", "search by a learned potential (OrbMol-v2) plus a model of solvation, 3 runs (13 atoms): 103 to 167 s each on 16 vCPUs (AMD EPYC).", "relaxation of the lowest candidates by B3LYP-D4 in C-PCM water, in PySCF (13 atoms): 231 s on 8 vCPUs (AMD EPYC).", "vibrations by B3LYP-D4 in C-PCM water, in PySCF (13 atoms): 226 s on 16 vCPUs (AMD EPYC).", "relaxation of the lowest candidates by B3LYP-D4 in C-PCM water, in PySCF, 4 runs (4 to 13 atoms): 19 to 130 s each on 4 vCPUs (AMD EPYC, Intel Xeon).", "vibrations by B3LYP-D4 in C-PCM water, in PySCF, 4 runs (4 to 13 atoms): 13 to 184 s each on 4 vCPUs (AMD EPYC, Intel Xeon).", "search by a learned potential (OrbMol-v2) plus a model of solvation, 3 runs (4 to 9 atoms): 44 to 198 s each on 4 vCPUs (AMD EPYC, Intel Xeon).", "def2-TZVPD single points in PySCF, in four functionals in SMD water, and in ωB97M-V also in C-PCM and a vacuum, 5 runs (4 to 13 atoms): 22 to 304 s each on 4 vCPUs (AMD EPYC, Intel Xeon)."]}